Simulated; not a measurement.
{"formula": "In2(CN2)3", "space_group": "R-3c", "property": "Raman spectrum", "method": {"name": "harmonic modes at Γ, from force constants, Born charges and Raman tensors by perturbation theory in r²SCAN, with Placzek's formula for a powder's areas at 532 nm and 300 K, off resonance", "program": "The DFT code, with our own scripts for the modes, their symmetries and their areas", "known_error": "In our tests on 40 insulators, half of 110 measured Raman lines were met within 1.4%, and nine in ten within 7%; the line of largest area was the one that is measured strongest in 8 of 10 crystals (whose spectra we took from memory), and no efficiency was set against a measured one."}, "notes": ["Strongest means of largest area. Widths aren't calculated, and a narrow line may stand taller.", "Only a few kinds of bond are examined in naming a mode's motion, so it may also stretch others.", "The remaining notes are on the crystal's structure and ground state.", "The gap in r²SCAN is typically 20 to 30% too narrow, by our tests."], "caution": "Some of these results are doubtful; see the notes after them.", "values": {"lines_allowed_by_symmetry": 16, "strongest_line_cm-1": 178, "strongest_line_percent_of_area": 21, "strongest_line_efficiency_1e-9_per_cm_per_sr": 120, "total_efficiency_1e-9_per_cm_per_sr": 600, "lines": [{"frequency_cm-1": 115, "symmetry": "A1g", "area_percent_of_strongest": 5, "kinetic_energy_and_motion": "In 93%"}, {"frequency_cm-1": 134, "symmetry": "Eg", "area_percent_of_strongest": 5, "kinetic_energy_and_motion": "N 67%, C 26%; shifts CN₂ groups"}, {"frequency_cm-1": 157, "symmetry": "Eg", "area_percent_of_strongest": 16, "kinetic_energy_and_motion": "In 86%"}, {"frequency_cm-1": 178, "symmetry": "Eg", "area_percent_of_strongest": 100, "kinetic_energy_and_motion": "N 68%, In 25%"}, {"frequency_cm-1": 199, "symmetry": "A1g", "area_percent_of_strongest": 18, "kinetic_energy_and_motion": "N 91%; turns CN₂ groups"}, {"frequency_cm-1": 204, "symmetry": "Eg", "area_percent_of_strongest": "<1", "kinetic_energy_and_motion": "In 75%, N 21%"}, {"frequency_cm-1": 269, "symmetry": "Eg", "area_percent_of_strongest": 92, "kinetic_energy_and_motion": "N 68%, C 29%; shifts CN₂ groups"}, {"frequency_cm-1": 327, "symmetry": "Eg", "area_percent_of_strongest": 71, "kinetic_energy_and_motion": "N 86%; turns CN₂ groups"}, {"frequency_cm-1": 381, "symmetry": "A1g", "area_percent_of_strongest": 4, "kinetic_energy_and_motion": "N 57%, C 38%; shifts CN₂ groups"}, {"frequency_cm-1": 399, "symmetry": "Eg", "area_percent_of_strongest": 2, "kinetic_energy_and_motion": "N 68%, C 29%; shifts CN₂ groups"}, {"frequency_cm-1": 645, "symmetry": "Eg", "area_percent_of_strongest": "<1", "kinetic_energy_and_motion": "C 60%, N 39%; bends CN₂ groups"}, {"frequency_cm-1": 699, "symmetry": "Eg", "area_percent_of_strongest": 10, "kinetic_energy_and_motion": "C 57%, N 43%; bends CN₂ groups"}, {"frequency_cm-1": 716, "symmetry": "A1g", "area_percent_of_strongest": 22, "kinetic_energy_and_motion": "C 53%, N 47%; bends CN₂ groups"}, {"frequency_cm-1": 1369, "symmetry": "Eg", "area_percent_of_strongest": 20, "kinetic_energy_and_motion": "N 100%; stretches C–N symmetrically"}, {"frequency_cm-1": 1375, "symmetry": "A1g", "area_percent_of_strongest": 94, "kinetic_energy_and_motion": "N 100%; stretches C–N symmetrically"}, {"frequency_cm-1": 2066, "symmetry": "Eg", "area_percent_of_strongest": 22, "kinetic_energy_and_motion": "C 71%, N 29%; stretches C–N antisymmetrically"}], "optical_modes_by_where_symmetry_allows_them": {"Raman": "5A1g + 11Eg", "infrared": "5A2u + 10Eu", "neither Raman nor infrared": "5A1u + 6A2g"}, "mean_electronic_permittivity": 3.82}, "structure": {"cell": {"a": 6.094, "c": 28.914}, "sites": [["In", "12c", 0, 0, 0.1638], ["C", "18e", 0.303, 0, 0.25], ["N", "36f", 0.0047, 0.3987, 0.9574]], "relaxed_in": "r²SCAN", "starting_structure": "a calculated one from the Alexandria database"}, "ground_state": {"method": "r²SCAN", "program": "dft", "energy_above_hull_meV_per_atom": 0, "magnetic_order": "none"}, "notes_on_the_results": {"notes": ["The line at 1375 cm⁻¹ is 94% as strong as the strongest, so a small error could make them change places.", "With a least direct gap of only 2.64 eV in r²SCAN, the Raman strengths are rough, and in our test a gap of 1.2 eV gave ZnO the wrong strongest line. They grow fast as a gap narrows, so any error in the gap shows in them, and a laser of 2.33 eV that is near the real gap, or above it, gives other strengths, by resonance.", "A separate calculation of its harmonic spectrum, by frozen waves, found no imaginary mode at its own wavevectors."]}, "run_times": {"this_property": ["r²SCAN DFPT Γ-point phonons, permittivity and Born charges with their ground state (22 atoms, 49 k-points, further k-points of its own for the field's response): 2.1 min on 4 vCPUs (AMD EPYC).", "r²SCAN DFPT Raman tensors and χ⁽²⁾ with their ground state (22 atoms, 4×4×4 k-mesh, further k-points of its own for the field's response): 71 s on 16 vCPUs (Intel Xeon).", "Together these used 27 vCPU-minutes."]}}